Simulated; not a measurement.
{"what": "the Si 2p, Zr 3d and O 1s XPS lines at a defect", "defect": "a vacancy of O", "place": "0.3 Å into the amorphous Hf₀.₅Zr₀.₅O₂ from interface 1, amorphous Hf₀.₅Zr₀.₅O₂ under amorphous SiO₂", "stack": "amorphous Hf₀.₅Zr₀.₅O₂ on amorphous SiO₂", "series": ["XPS lines: the vacancy at site 71 in a stack of amorphous HfO₂ on amorphous SiO₂, and in stacks of the same bonding, by the share of Zr among Hf and Zr"], "model": "The clean cell has 225 atoms and is 11.0 × 11.0 Å in the plane. It repeats 12 Å of amorphous Hf₀.₅Zr₀.₅O₂ and 12 Å of amorphous SiO₂, with no vacuum. The periodic stack has 12 Å of amorphous Hf₀.₅Zr₀.₅O₂ and 12 Å of amorphous SiO₂, with two abrupt interfaces and no hydrogen. Both glasses were melted and quenched together, with walls to keep their cations from mixing, on the learned potential NEP89, and then annealed on the learned potential PET-MAD, while a restraint kept the layers from polarising along the normal. This one was chosen from 12 that r²SCAN relaxed, by their energies, gaps, built-in fields and odd coordinations. It was made with Hf, of which Zr then replaced half. r²SCAN aged it by keeping whichever of 483 local disturbances lowered it, and relaxed its atoms and its period at a fixed area. It is one model of many possible local structures.", "method": "XPS binding energies by ΔSCF in VASP 6.6.1, with plane waves to 420 eV and PAW potentials, in the screened hybrid HSE06, the meta-GGA r²SCAN and the GGA PBEsol, each self-consistent. A binding energy is the total energy with one core electron taken from one atom, less the ground state's, with the atoms held. The valence electrons relax about the hole. The hole is spherical and has no spin, and the other core electrons are frozen, so there are no multiplets, spin–orbit splittings, satellites or widths. The structures were relaxed beforehand in our DFT code's HSE06. The runs have the one k-point (¼, ¼, ¼). The electron leaves the cell, and the hole's periodic images are removed by this study's own solution of Komsa and Pasquarello's model, with the layers' calculated optical permittivities. That leaves a lone hole at its nearest interface, with the thick layer on each side going on for ever, and with any layer of under 8.5 Å between them as it is. No layer has free carriers. The defect has the lowest form that a search found near its site, from starts that were built by rule or proposed by learned potentials. It's named as it was built, and its bonds show what it became. Only a few of the added and near atoms have a hole. Most near ones were picked for a bond to an added atom or for the largest change of their potential in our DFT code, so they aren't typical. Each charge has the spin that a search for lower electronic states found in our DFT code, and keeps it with the hole. Of the charges that stayed at the defect, those given are up to three that HSE06 has lowest as the Fermi level crosses the gap of amorphous Hf₀.₅Zr₀.₅O₂, with the one at its top, and the neutral one of a bare O vacancy. None under −4 was tried, and those over +4 only for some impurities and added protons. The defect's own images are removed by that model too, with static permittivities, and its cell is lined up with the clean stack at the far atoms. The PAW files are Hf_sv_GW, O, Si_GW and Zr_sv. VASP's warning from BRMIX comes once, as a charged cell's run starts from neutral atoms' densities, and is harmless there. Where mixing didn't settle, a run went on by direct minimisation, and any error from FEXCP is that first try's.", "known_errors": "Against measurements, this study's HSE06 values (r²SCAN's at metals) were off on average by 0.32 eV (28.4%) in 55 shifts of atoms at interfaces or defects (with the right sign in 50 of the 51 of 0.3 eV or more), 0.33 eV (12.1%) in 16 shifts between layers (with the right sign in 16 of the 16 of 0.3 eV or more) and 0.42 eV (42% of a typical shift of 1 eV) in 38 lines counted from another element's or from a metal's Fermi level. Our marks are 25% with nine right signs in ten for each of the first two groups, and 0.5 eV for the third. By those, the first misses. Without GeO₂'s values, whose miss led us to change Ge's PAW file, the first group was 0.29 eV (26.6%) off, and the first misses. 49 more measured values have no calculated one. A measured peak's assignment to a bonding is itself often inferred, and some were measured on another shell, as Ga's and Ge's 3d. Of the shifts in the first two groups, Si's 36 were 0.20 eV (10.8%) off; O's 12 were 0.50 eV (32.1%) off. As a test of the frozen core, HSE06's shifts between gas molecules were set against all-electron ΔSCF in PySCF: Si 2p was, on average over 5 shifts, 0.26 eV (12%) too large; Zr 3d was, in one shift, 0.09 eV (4%) too large; O 1s was, on average over 15 shifts, 0.02 eV (1%) off. In r²SCAN, a cell of twice the area moved six shifts in three clean stacks by up to 0.04 eV (4% of a shift of 1 eV), and a 4 × 4 mesh of k-points by up to 0.01. A shift between two layers includes this model's interface dipole. Its error can only be judged from the band offsets, which have the functional's own error too. Over this study's defects the size checks average 0.02, 0.03 and 0.07 eV at charges 0, ±1 and ±2 (about 9, 3 and 6% of the initial-state changes), though far-reaching forms have none. At ±3 and ±4, where few have one, the correction for the defect's images averages 0.4 eV (25%). No higher charge has one, so those are the least sure. ", "notes": ["With the defect in charge +2, O209 lies 1.7 Å from its own site in the clean stack; 4 bonds beyond the defect's own atoms have formed or broken, so the changes include a rearrangement of the stack."], "conventions": "A shift is positive where the binding energy is higher, and counts from a layer's mean line in the clean stack: Si 2p from that of the amorphous SiO₂ and Zr 3d and O 1s from that of the amorphous Hf₀.₅Zr₀.₅O₂. A mean line is that of the layer's regular inner atoms, with their mean initial state and the mean screening of up to three of them. A shift's initial-state part is that of the core's Kohn–Sham level in the ground state, and its final-state part is the rest, which comes from how the hole is screened. Each binding energy is calculated as a difference from the same line in a gas, and put on an absolute scale by the measured Si 2p at 107.3 eV in SiH₄ (as given in Ozaki, arXiv:1607.05544, 2016) and O 1s at 539.9 eV in H₂O (as given in Huang, J. Chem. Theory Comput., 20, 7990, 2024). A shift uses no measured value. The valence edge of amorphous Hf₀.₅Zr₀.₅O₂ is its bulk's, at the layer's middle in the clean stack, in each functional's own bands, and a crystal's includes spin–orbit coupling. Its distance from this cell's last filled level is our DFT code's, with r²SCAN's for PBEsol. A measurement from the Fermi level is higher by that level's height over the edge. An IAO charge is an atom's charge in our DFT code's intrinsic atomic orbitals, in HSE06, without the hole. Atoms keep their numbers in the clean stack. A depth counts from the plane that divides two layers, which an interface's own atoms can lie on either side of. Interface 1 is amorphous Hf₀.₅Zr₀.₅O₂ under amorphous SiO₂. Interface 2 is amorphous Hf₀.₅Zr₀.₅O₂ over amorphous SiO₂. Added atoms follow the last. A change is an atom's binding energy with the defect, less its own in the clean stack. Places in Å count from the defect's centre, with z across the layers. A size check is what a cell of twice the area, relaxed again, would add to a line's initial-state part, going by the potential at that atom in our DFT code's HSE06. The values don't include it.", "mean_lines_of_the_clean_stack": [{"line": "Zr 3d", "layer": "amorphous Hf₀.₅Zr₀.₅O₂", "inner_atoms": 13, "of_which_a_hole_counts_in_the_mean": 3, "shift_eV": "the zero", "Zr 3d binding energy from the valence edge of amorphous Hf₀.₅Zr₀.₅O₂, less that of gaseous ZrF₄ from the vacuum, eV": {"HSE06": -11.94, "r²SCAN": -11.13, "PBEsol": -10.84}, "standard_deviation_of_their_initial_state_shifts_in_PBEsol_eV": 0.23, "slope_of_the_layer's_initial_state_shifts_along_z_in_PBEsol_eV_per_nm": -0.23, "part of the line that is screening by the other layers, in the continuum model, eV": 0.05}, {"line": "O 1s", "layer": "amorphous Hf₀.₅Zr₀.₅O₂", "inner_atoms": 40, "of_which_a_hole_counts_in_the_mean": 3, "shift_eV": "the zero", "O 1s binding energy from the valence edge of amorphous Hf₀.₅Zr₀.₅O₂, eV": {"HSE06": 527.39, "r²SCAN": 528.1, "PBEsol": 528.52}, "standard_deviation_of_their_initial_state_shifts_in_PBEsol_eV": 0.25, "slope_of_the_layer's_initial_state_shifts_along_z_in_PBEsol_eV_per_nm": -0.23, "part of the line that is screening by the other layers, in the continuum model, eV": 0.05}, {"line": "Si 2p", "layer": "amorphous SiO₂", "inner_atoms": 16, "of_which_a_hole_counts_in_the_mean": 3, "shift_eV": "the zero", "Si 2p binding energy from the valence edge of amorphous Hf₀.₅Zr₀.₅O₂, eV": {"HSE06": 100.14, "r²SCAN": 100.86, "PBEsol": 100.94}, "standard_deviation_of_their_initial_state_shifts_in_PBEsol_eV": 0.19, "slope_of_the_layer's_initial_state_shifts_along_z_in_PBEsol_eV_per_nm": -0.12, "part of the line that is screening by the other layers, in the continuum model, eV": -0.11}, {"line": "O 1s", "layer": "amorphous SiO₂", "inner_atoms": 34, "of_which_a_hole_counts_in_the_mean": 3, "shift_eV": {"HSE06": 1.87, "r²SCAN": 1.94, "PBEsol": 1.84}, "O 1s binding energy from the valence edge of amorphous Hf₀.₅Zr₀.₅O₂, eV": {"HSE06": 529.26, "r²SCAN": 530.05, "PBEsol": 530.36}, "standard_deviation_of_their_initial_state_shifts_in_PBEsol_eV": 0.18, "slope_of_the_layer's_initial_state_shifts_along_z_in_PBEsol_eV_per_nm": -0.12, "part of the line that is screening by the other layers, in the continuum model, eV": -0.1}], "the_same_atoms_in_the_clean_stack": [{"atom": "Si131", "place": "1.1 Å into the amorphous SiO₂ from interface 1", "bonds_angstrom": {"O71": 1.591, "O61": 1.611, "O76": 1.625, "O83": 1.649}, "iao_charge": 1.77, "Si 2p shift, eV": {"HSE06": -0.38, "r²SCAN": -0.4, "PBEsol": -0.41}, "parts_of_PBEsol's_shift_eV": {"initial_state": -0.13, "final_state": -0.28}}, {"atom": "Zr19", "place": "1.3 Å into the amorphous Hf₀.₅Zr₀.₅O₂ from interface 1", "bonds_angstrom": {"O209": 1.945, "O71": 2.044, "O43": 2.082, "O47": 2.115, "O100": 2.122, "O198": 2.224}, "iao_charge": 1.6, "Zr 3d shift, eV": {"HSE06": -0.14, "r²SCAN": -0.13, "PBEsol": -0.14}, "parts_of_PBEsol's_shift_eV": {"initial_state": -0.36, "final_state": 0.22}}, {"atom": "O209", "place": "0.4 Å into the amorphous SiO₂ from interface 1", "bonds_angstrom": {"Si148": 1.603, "Zr19": 1.945}, "bond_angles_degrees": [137], "iao_charge": -0.85, "O 1s shift, eV": {"HSE06": 0.28, "r²SCAN": 0.32, "PBEsol": 0.25}, "parts_of_PBEsol's_shift_eV": {"initial_state": -0.59, "final_state": 0.84}}], "with_the_defect": [{"charge": "+2", "net_spin_moment_mu_B": 0, "place": "0.3 Å into the amorphous Hf₀.₅Zr₀.₅O₂ from interface 1", "new_bonds_angstrom": {"Hf14–O50": 2.26, "Si131–O209": 1.7}, "broken_bonds_angstrom": {"Hf10–O220": 2.97, "Zr11–O69": 3.16, "Hf20–O50": 3.0}, "atoms_with_a_hole": [{"atom": "Si131", "which": "2.1 Å from the defect's centre", "place": "1.7 Å into the amorphous SiO₂ from interface 1", "bonds_angstrom": {"O61": 1.588, "O83": 1.613, "O76": 1.638, "O209": 1.705}, "iao_charge": 1.8, "Si 2p shift, eV": {"HSE06": 1.49, "r²SCAN": 1.42, "PBEsol": 1.31}, "parts_of_PBEsol's_shift_eV": {"initial_state": 1.49, "final_state": -0.18}, "change_eV": {"HSE06": 1.87, "r²SCAN": 1.82, "PBEsol": 1.72}, "parts_of_PBEsol's_change_eV": {"initial_state": 1.63, "final_state": 0.09}, "size_check_eV": 0.06}, {"atom": "Zr19", "which": "2.0 Å from the defect's centre", "place": "1.3 Å into the amorphous Hf₀.₅Zr₀.₅O₂ from interface 1", "bonds_angstrom": {"O100": 1.936, "O43": 1.945, "O47": 2.063, "O198": 2.082, "O209": 2.159}, "iao_charge": 1.62, "Zr 3d shift, eV": {"HSE06": 0.95, "r²SCAN": 0.89, "PBEsol": 0.83}, "parts_of_PBEsol's_shift_eV": {"initial_state": 0.71, "final_state": 0.12}, "change_eV": {"HSE06": 1.08, "r²SCAN": 1.02, "PBEsol": 0.97}, "parts_of_PBEsol's_change_eV": {"initial_state": 1.08, "final_state": -0.11}, "size_check_eV": 0.04}, {"atom": "O209", "which": "1.5 Å from the defect's centre", "place": "0.7 Å into the amorphous SiO₂ from interface 1", "bonds_angstrom": {"Si131": 1.705, "Si148": 1.764, "Zr19": 2.159}, "bond_angles_degrees": [87, 131, 134], "iao_charge": -0.89, "O 1s shift, eV": {"HSE06": 3.73, "r²SCAN": 3.69, "PBEsol": 3.44}, "parts_of_PBEsol's_shift_eV": {"initial_state": 2.29, "final_state": 1.15}, "change_eV": {"HSE06": 3.45, "r²SCAN": 3.36, "PBEsol": 3.19}, "parts_of_PBEsol's_change_eV": {"initial_state": 2.88, "final_state": 0.31}, "size_check_eV": 0.07}], "near_atoms_angstrom": {"O209": [0.9, 0.57, 1.03], "Zr19": [1.38, 1.05, -1.02], "Si131": [-0.52, 0.63, 1.97], "O100": [0.63, -0.12, -2.36], "O83": [-1.59, 1.58, 1.24], "O61": [-1.15, -0.79, 2.33], "O47": [0.13, 2.69, -1.21], "O193": [-1.99, 0.96, -2.05], "O177": [0.84, -2.92, -0.99], "O198": [2.97, -0.28, -1.18], "Si148": [1.79, 0.86, 2.53], "Hf8": [-1.27, -0.62, -3.06], "O91": [-1.96, -2.11, -1.79], "O76": [0.37, 1.23, 3.21], "Zr23": [-1.89, 2.83, -1.02], "O88": [0.71, -2.52, 2.44], "Zr25": [1.85, -2.01, -2.66]}, "PBEsol's initial-state changes of the near atoms' lines, with no hole, eV": {"O209 1s": 2.88, "Zr19 3d": 1.08, "Si131 2p": 1.63, "O100 1s": 0.9, "O83 1s": 0.95, "O61 1s": 1.02, "O47 1s": 0.58, "O193 1s": 0.37, "O177 1s": 0.38, "O198 1s": 0.48, "Si148 2p": 1.82, "Hf8 4f": 0.29, "O91 1s": 0.21, "O76 1s": 1.23, "Zr23 3d": 0.28, "O88 1s": 0.56, "Zr25 3d": 0.33}}, {"charge": "0", "net_spin_moment_mu_B": 0, "place": "0.3 Å into the amorphous Hf₀.₅Zr₀.₅O₂ from interface 1", "atoms_with_a_hole": [{"atom": "Si131", "which": "1.4 Å from the defect's centre", "place": "0.9 Å into the amorphous SiO₂ from interface 1", "bonds_angstrom": {"O61": 1.66, "O76": 1.677, "O83": 1.7, "Zr19": 2.88}, "iao_charge": 1.02, "Si 2p shift, eV": {"HSE06": -1.77, "r²SCAN": -1.85, "PBEsol": -1.69}, "parts_of_PBEsol's_shift_eV": {"initial_state": -0.9, "final_state": -0.79}, "change_eV": {"HSE06": -1.39, "r²SCAN": -1.44, "PBEsol": -1.27}, "parts_of_PBEsol's_change_eV": {"initial_state": -0.76, "final_state": -0.51}, "size_check_eV": 0.0}, {"atom": "Zr19", "which": "2.0 Å from the defect's centre", "place": "1.2 Å into the amorphous Hf₀.₅Zr₀.₅O₂ from interface 1", "bonds_angstrom": {"O209": 1.939, "O100": 2.049, "O43": 2.062, "O47": 2.124, "O198": 2.245, "Si131": 2.88}, "iao_charge": 1.47, "Zr 3d shift, eV": {"HSE06": -0.45, "r²SCAN": -0.43, "PBEsol": -0.38}, "parts_of_PBEsol's_shift_eV": {"initial_state": -0.35, "final_state": -0.03}, "change_eV": {"HSE06": -0.32, "r²SCAN": -0.29, "PBEsol": -0.25}, "parts_of_PBEsol's_change_eV": {"initial_state": 0.01, "final_state": -0.26}, "size_check_eV": 0.01}, {"atom": "O209", "which": "2.8 Å from the defect's centre", "place": "0.4 Å into the amorphous SiO₂ from interface 1", "bonds_angstrom": {"Si148": 1.613, "Zr19": 1.939}, "bond_angles_degrees": [136], "iao_charge": -0.84, "O 1s shift, eV": {"HSE06": 0.14, "r²SCAN": 0.18, "PBEsol": 0.13}, "parts_of_PBEsol's_shift_eV": {"initial_state": -0.55, "final_state": 0.68}, "change_eV": {"HSE06": -0.14, "r²SCAN": -0.15, "PBEsol": -0.12}, "parts_of_PBEsol's_change_eV": {"initial_state": 0.05, "final_state": -0.17}, "size_check_eV": 0.0}], "near_atoms_angstrom": {"Si131": [-0.4, 0.46, 1.21], "Zr19": [1.44, 1.04, -0.92], "O61": [-1.17, -0.76, 2.04], "O100": [0.71, -0.2, -2.38], "O83": [-1.65, 1.59, 1.0], "O76": [0.51, 1.18, 2.43], "O209": [2.45, 1.04, 0.73], "O47": [0.09, 2.64, -1.25], "O193": [-2.04, 0.96, -2.11], "O177": [0.85, -2.95, -1.0], "Si148": [2.1, 0.92, 2.3], "Hf8": [-1.22, -0.62, -2.99], "O91": [-2.08, -2.04, -1.74], "O198": [3.12, -0.36, -1.44], "Zr23": [-1.91, 2.74, -0.93], "O88": [0.7, -2.47, 2.44], "Si122": [-0.59, -1.78, 3.16]}, "PBEsol's initial-state changes of the near atoms' lines, with no hole, eV": {"Si131 2p": -0.76, "Zr19 3d": 0.01, "O61 1s": -0.43, "O100 1s": 0.1, "O83 1s": -0.29, "O76 1s": -0.47, "O209 1s": 0.05, "O47 1s": -0.01, "O193 1s": -0.03, "O177 1s": -0.01, "Si148 2p": -0.18, "Hf8 4f": -0.09, "O91 1s": 0.03, "O198 1s": -0.03, "Zr23 3d": -0.08, "O88 1s": -0.18, "Si122 2p": -0.23}}], "agreement_of_the_functionals_on_the_changes": {"margin": 0.1, "all methods": {"on_each_atom's_sign": {"agree": 6, "disagree": 0}, "on_each_pair's_order": {"agree": 15, "disagree": 0}}, "r²SCAN against HSE06": {"on_each_atom's_sign": {"agree": 6, "disagree": 0}, "on_each_pair's_order": {"agree": 15, "disagree": 0}, "mean_difference": -0.0383, "mean_absolute_difference_as_percent_of_the_mean_size": 3.5, "mean_absolute_difference_in_changes_between_atoms_as_percent_of_their_mean_size": 2.3}, "PBEsol against HSE06": {"on_each_atom's_sign": {"agree": 6, "disagree": 0}, "on_each_pair's_order": {"agree": 15, "disagree": 0}, "mean_difference": -0.0517, "mean_absolute_difference_as_percent_of_the_mean_size": 8.8, "mean_absolute_difference_in_changes_between_atoms_as_percent_of_their_mean_size": 8.4}}, "median minutes for one hole on 32 CPUs, with each functional starting from the last one's orbitals": {"PBEsol": 4.7, "r²SCAN": 5.1, "HSE06": 26.1}, "run_times": ["single points of the ground state in VASP, in PBEsol, then r²SCAN, then HSE06, 3 runs (224 to 225 atoms): 2,795 to 3,571 s each on 32 vCPUs (AMD EPYC, Intel Xeon).", "single points with a core hole in VASP, in PBEsol, then r²SCAN, then HSE06, 21 runs (224 to 225 atoms): 1,808 to 3,398 s each on 32 vCPUs (AMD EPYC, Intel Xeon).", "single points with a core hole in VASP, in PBEsol, then r²SCAN (224 atoms): 535 s on 32 vCPUs (Intel Xeon)."]}